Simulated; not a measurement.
{"step": "Ru(CH3)Cp(CO)2* → Ru(cyclo[CCHCHCHCH])(CH3)(CO)2* + H*", "covered_by": "CH3*, 10 in the cell, or 6.3 a nm²", "abbreviations": {"Cp": "cyclopentadienyl, C5H5"}, "face": "Ru(0001)", "about": "Part of a network of reactions for the thermal atomic layer deposition of Ru on itself. The slab was cut from the crystal at rev-vdW-DF2's lattice (a = 2.711, c = 4.276 Å), and is 6.4 Å thick, with its lowest 50% of atoms held. In rev-vdW-DF2's tests of this slab with Cl, CO and an adatom, a finer k-mesh than the energies' moved an energy of adsorption by up to 0.01 eV (0.5%), a wider cell (where the site was the same) by 0.01 eV (0.6%), and more held layers by 0.07 eV (3.3%), where the percentages are of those energies' mean size.", "method": "Plane-wave PAW DFT in our DFT code. rev-vdW-DF2 made the structures and vibrations, from starts that learned potentials proposed, and r²SCAN+rVV10, optB88-vdW and RPBE are single points on those structures. optB88-vdW is close kin to rev-vdW-DF2, so their agreement shows little. RPBE has no dispersion, so it binds large fragments too weakly, to the slab and to each other. A star marks what is adsorbed. Energies are electronic, with no zero-point energy unless they say so. PET-MAD ran with D3 dispersion. The slab is Ru100, with its lowest 50 atoms held, in a cell of 1.59 nm² by 25 Å, with a dipole correction. Its k-mesh is 2×2 shifted for structures and 3×3 shifted for energies, which are extrapolated from a Gaussian smearing of 0.2 eV. Each energy had a search for lower electronic states. rev-vdW-DF2's also tested for a magnet, and the other methods have spin only where it found one. In a bond or a structure the slab's atoms are marked (s) and the layer's (l), and z is from the slab's highest atom under the layer alone. Atoms count as bonded within 1.22 times the sum of their covalent radii plus 0.1 Å, and hollows of different stacking aren't told apart. Wavenumbers are with the slab held still, so by the reduced mass the stretch of a bond to one of its atoms is too low, by up to about half where that atom is much the lighter. The layer is held still too, so the stretch of a heavy atom's bond to one of its light atoms can be several times too low. The layer's copies are spectators, and whatever the equation names is added to them. Every structure has that same count, which stay whole on the slab but are arranged anew, and its energy is taken against the layer alone, as its own search arranged it, which needn't be the lowest way. What is added can squeeze the spectators into the rest of a small cell, which can cost more than on a wide face at this coverage. Only a metal atom that is added, bare or in a complex, may bond to spectators, and not if one of its ligands is their like. Any other bond to one counts as another species, and so as another step. Whether such a layer would form, or last at a process's temperature, isn't tested here. Each reactant and product is at its lowest found, in a cell of its own with the whole layer. But Ru(CH3)Cp(CO)2* was sought by landing the free molecule, so a lower form may lie behind a barrier. A path may pass through such a form, and the values still count from the given one.", "the_layer_alone_in_rev-vdW-DF2": {"copies_by_their_bonds": {"C to 3 Ru": 7, "C to 1 Ru": 2, "C to 2 Ru": 1}}, "search": "The learned potential PET-MAD began 18 scans and 40 guesses with the bonds half made, tried tops in 64 further arrangements of the spectators, and refined the lowest. DFT tried 3 of its lowest paths, and a lower one may exist. Moves between sites, of the spectators too, are taken to be faster than the step.", "known_errors": ["Against 15 barriers of small molecules on Ru, Rh, Ir and NiAl, derived from measurements (three are those of functionals that match molecular beams, one of them RPBE), the mean absolute error was 0.41 eV (46% of the mean size) in rev-vdW-DF2, 0.50 (55%) in r²SCAN+rVV10, 0.35 (39%) in optB88-vdW and 0.16 (18%) in RPBE. On average rev-vdW-DF2 put the 7 from the gas 0.56 eV (77%) too low, the 5 splittings on the surface 0.29 eV (31%) too low and the 3 recombinations 0.28 eV (22%) too high. In rev-vdW-DF2, 29 differences between them of over 0.2 eV (0.87 on average) were 58% off, and 86% had the right sign. So rev-vdW-DF2 missed our pass mark (0.2 eV and 25%, with differences under 50% off and 85% right in sign). RPBE met it. Trends between faces are barely tested. No measured case had a halogen, a precursor or a large ligand, or was on Mo or a silicide.", "In all 26 whole reactions that were checked against tabulated enthalpies (of metal halides, carbonyls and RuO₄), all four methods put the way from the gaseous precursor to the film too far uphill, by a mean 1.6 to 1.9 eV a molecule (47% to 57% of the mean size). Their spread doesn't show this error, and how it's shared among the steps is unknown.", "That check is of clean faces. Among spectators only two values were checked, water's binding among O on Ru and CO's barrier to burning among O on Rh (with 0.44 of a layer, against the measured 0.5), and the mean absolute error was 0.18 eV (20% of the mean size) in rev-vdW-DF2, 0.33 (37%) in r²SCAN+rVV10, 0.18 (21%) in optB88-vdW and 0.27 (30%) in RPBE. These are too few for a pass.", "A lower arrangement may exist. A fragment that is no step's reactant has seldom had such a start.", "Of 161 random states and tops on covered faces, a search twice as long from another seed found one lower by over 0.1 eV for 29 (18%), by 1.12 eV at most, and only a higher one for 25. It found one for 1 of the 2 that had none.", "In 14 random cases with no spin in the narrower cells, VASP's r²SCAN+rVV10 gave the saddles' heights over their two ends within 0.008 eV of this program's on average (1.0% of their mean size), and 0.04 eV at worst."], "outcome": "The top is a saddle that was converged on DFT's forces, with a negative curvature along its mode. DFT relaxations from its two sides gave the structures before and after it. Those could stop at 0.05 eV/Å, so either may be a shelf and no true minimum.", "top_above_the_reactants_eV": {"covered": {"rev-vdW-DF2": 0.48, "r²SCAN+rVV10": 0.52, "optB88-vdW": 0.56, "RPBE": 0.72, "range": "0.24 eV, 42% of their mean size (0.08 eV without RPBE)"}, "clean": {"rev-vdW-DF2": 0.19, "r²SCAN+rVV10": 0.18, "optB88-vdW": 0.3, "RPBE": 0.37}}, "top_above_the_free_molecule_eV": {"covered": {"rev-vdW-DF2": -0.74, "r²SCAN+rVV10": -1.1, "optB88-vdW": -0.82, "RPBE": 2.47, "range": "3.57 eV, 278% of their mean size (0.36 eV without RPBE)", "signs": "differ, but only by RPBE's"}, "clean": {"rev-vdW-DF2": -2.64, "r²SCAN+rVV10": -3.15, "optB88-vdW": -2.34, "RPBE": -0.04}}, "rise_of_the_top_from_the_clean_face_eV": {"rev-vdW-DF2": 1.89, "r²SCAN+rVV10": 2.05, "optB88-vdW": 1.52, "RPBE": 2.51, "range": "0.99 eV, 50% of their mean size (0.53 eV without RPBE)", "signs": "agree"}, "rates": {"about": "By transition-state theory, at kT/h over the highest in free energy of the top and the two sides, with no tunnelling, diffusion or count of equivalent paths. Where two fragments meet, a constant is per site, and is to be multiplied by both coverages. The adsorbate's atoms vibrate harmonically on a rigid slab, with imaginary modes and those under 50 cm⁻¹ raised to that, which understates the entropy of what is loosely bound. They leave out the layer's own vibrations and the entropy of its arrangements. The products apart have no energy here, so no rise to them is counted.", "°C": [200, 300, 400], "forward": {"rev-vdW-DF2_zero_point_change_to_the_top_eV": -0.16, "rev-vdW-DF2_prefactor_over_the_top_at_300_°C_per_s": "3.3e+12", "log10_rate_constant_per_s": {"rev-vdW-DF2": [9.0, 9.7, 10.2], "r²SCAN+rVV10": [8.6, 9.3, 9.9], "optB88-vdW": [8.1, 9.0, 9.6], "RPBE": [6.4, 7.6, 8.4], "range": [2.6, 2.1, 1.8], "range_without_RPBE": [0.9, 0.7, 0.6]}}, "from_the_gas": {"about": "Of an ideal gas that is trapped at every collision, and then either leaves or takes this step, on 15 sites a nm². It assumes a free way to where the path begins, which may be a ready hole in the layer, so the real chance may be orders of magnitude lower.", "collisions_per_site_and_s_at_10_Pa": [5200.0, 4800.0, 4400.0], "log10_chance_per_collision_if_the_way_in_is_free": {"rev-vdW-DF2": [0.0, -0.2, -0.9], "r²SCAN+rVV10": [0.0, 0.0, 0.0], "optB88-vdW": [0.0, -0.1, -0.5], "RPBE": [-32.5, -28.1, -24.9], "range": [32.5, 28.1, 24.9], "range_without_RPBE": [0.0, 0.2, 0.9]}}}, "in_rev-vdW-DF2": {"apart": {"Ru(CH3)Cp(CO)2*": "Ru to 3 Ru; C to 3 Ru (×2); O to 1 Ru (×2)"}, "along_the_path": {"before": {"eV_against_the_top_on_the_structures_mesh": -0.48, "parting_C6–H7_Å": 1.09, "bonded": "Ru to 3 Ru; C to 3 Ru (×2); O to 1 Ru (×2)"}, "top": {"eV_against_the_top_on_the_structures_mesh": 0.0, "parting_C6–H7_Å": 1.53, "bonded": "Ru to 3 Ru; C to 1 Ru; H to 1 Ru; C to 3 Ru (×2); O to 1 Ru (×2)"}, "after": {"eV_against_the_top_on_the_structures_mesh": -0.61, "parting_C6–H7_Å": 2.41, "bonded": "Ru to 3 Ru; C to 1 Ru; H to 3 Ru; C to 3 Ru (×2); O to 1 Ru (×2)"}}, "at_the_top": {"bonds_to_the_slab_Å": {"Ru1–Ru(s)": [2.78, 2.78, 2.81], "C6–Ru(s)": [2.11], "H7–Ru(s)": [1.65], "C16–Ru(s)": [2.16, 2.17, 2.34], "O17–Ru(s)": [2.15], "C18–Ru(s)": [2.17, 2.21, 2.24], "O19–Ru(s)": [2.15]}, "own_bonds_Å": {"Ru1–C2": 2.17, "Ru1–C6": 2.32, "Ru1–C8": 2.29, "C6–C8": 1.46, "Ru1–C10": 2.24, "C8–C10": 1.42, "Ru1–C12": 2.23, "C10–C12": 1.44, "Ru1–C14": 2.28, "C6–C14": 1.46, "C12–C14": 1.42, "Ru1–C16": 1.98, "C16–O17": 1.25, "Ru1–C18": 1.99, "C18–O19": 1.26}, "bader_charge_e": -1.17, "bader_charges_e": {"Ru1": 0.72, "C2": -0.15, "C6": -0.22, "C8": -0.1, "C10": -0.1, "C12": -0.1, "C14": -0.1, "C16": 0.37, "O17": -1.07, "C18": 0.35, "O19": -1.07}, "work_function_eV": {"the_layer_alone": 3.97, "with_it": 4.18}, "wavenumbers_cm-1": "826i 81 93 103 133 151 164 185 187 215 222 262 303 315 324 337 356 368 389 400 410 428 488 492 574 575 602 788 789 798 800 815 825 863 882 982 1039 1044 1102 1142 1178 1262 1335 1376 1384 1391 1403 1411 1425 1882 2967 3053 3101 3143 3155 3194 3200", "to_the_nearest_spectators_Å": ["H15–H(l) 1.78", "H9–H(l) 1.82", "H15–H(l) 1.94"], "structure_Å": "Ru1 0.00 0.00 2.32; C2 1.42 0.78 3.75; H3 0.87 1.35 4.51; H4 2.14 1.44 3.26; H5 1.96 -0.06 4.21; C6 -1.99 -1.18 2.09; H7 -3.05 -2.10 1.50; C8 -1.07 -1.94 2.93; H9 -0.64 -2.90 2.70; C10 -0.72 -1.18 4.08; H11 -0.05 -1.50 4.87; C12 -1.45 0.06 4.02; H13 -1.43 0.86 4.76; C14 -2.22 0.04 2.84; H15 -2.81 0.89 2.51; C16 0.23 1.82 1.56; O17 0.24 2.97 2.07; C18 1.60 -0.88 1.54; O19 2.57 -1.50 2.05; Ru(s) 0.16 -1.52 -0.01; Ru(s) -1.21 0.87 -0.02; Ru(s) 1.52 0.86 0.12; Ru(s) -2.52 -1.47 0.07; Ru(s) 0.13 3.25 -0.07; Ru(s) 2.92 -1.51 -0.07; H(l) -4.52 0.64 2.08; H(l) -1.28 -4.42 1.91; H(l) -3.69 2.61 2.49"}}, "notes": ["In RPBE the reactant lies above the free molecule at this structure, so barriers and rates from that state mean little there."], "doubts": ["The barrier to getting through the layer from the gas has no estimate here, and may be what limits this step.", "Some of these results are doubtful; see the notes after them."], "notes_on_the_results": {"doubts": ["On PET-MAD 16 of 112 starts of Ru(CH3)Cp(CO)2* on the clean face broke up, so it may split as it lands. Its state is only the lowest that stayed whole."]}, "run_times": ["a search for a fragment's layers with the learned potential PET-MAD (200 atoms): 6,570 s on 16 vCPUs (AMD EPYC).", "anneals by molecular dynamics, and relaxations with a learned potential, and not DFT (140 atoms): 137 s on one shared H100.", "relaxations with a learned potential, and not DFT (140 atoms): 2 s on one shared H100.", "rev-vdW-DF2 relaxation of a slab in our DFT code, 5 runs (140 atoms): 140 to 393 s each on 16 vCPUs (AMD EPYC, Intel Xeon).", "rev-vdW-DF2 single point on a slab in our DFT code, with a search for lower electronic states, 4 runs (140 to 159 atoms): 186 to 1,122 s each on 16 vCPUs (AMD EPYC, Intel Xeon).", "a search for a fragment's poses with the learned potential PET-MAD (119 atoms): 1,992 s on 16 vCPUs (Intel Xeon).", "a search for a step's saddles with the learned potential PET-MAD, 2 runs (119 to 159 atoms): 722 to 1,428 s each on 16 vCPUs (AMD EPYC, Intel Xeon).", "a search for a fragment's poses among spectators with the learned potential PET-MAD (159 atoms): 2,092 s on 16 vCPUs (Intel Xeon).", "rev-vdW-DF2 search for a saddle and its ends in our DFT code, with the learned potential PET-MAD choosing the steps (159 atoms): 2,402 s on 16 vCPUs (AMD EPYC).", "r²SCAN+rVV10 single point on a slab in our DFT code, with a search for lower electronic states, 2 runs (140 to 159 atoms): 404 to 437 s each on 16 vCPUs (AMD EPYC).", "optB88-vdW single point on a slab in our DFT code, with a search for lower electronic states, 2 runs (140 to 159 atoms): 194 to 263 s each on 16 vCPUs (Intel Xeon).", "RPBE single point on a slab in our DFT code, with a search for lower electronic states, 2 runs (140 to 159 atoms): 128 to 129 s each on 16 vCPUs (AMD EPYC).", "rev-vdW-DF2 force constants of an adsorbate by finite differences in our DFT code, 4 runs (159 atoms): 1,131 to 4,059 s each on 16 vCPUs (AMD EPYC, Intel Xeon)."]}